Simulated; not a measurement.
{"formula": "ZnNi2O4", "space_group": "I4_1/amd", "property": "a calculation that gave no result", "of": {"calculation": "magnetocrystalline anisotropy", "settings": {"functional": "r2SCAN", "self-consistent": false}}, "method": {"name": "magnetocrystalline anisotropy, for the crystal as relaxed in r²SCAN+U (U = 2.4 eV on Ni)", "program": "dft"}, "notes": ["The remaining notes are on the crystal's structure and ground state.", "In our tests on oxides, the gap in r²SCAN with a U missed measured ones by 0.5 eV on average, and was about as often too wide as too narrow.", "r²SCAN+U can choose the wrong magnetic order, or give one to a crystal that really has none."], "caution": "The crystal's structure or ground state is in some doubt; see the notes after the results.", "structure": {"origin_choice": 2, "cell": {"a": 5.602, "c": 8.8}, "sites": [["Zn", "4a", 0, 0.75, 0.125], ["Ni", "8d", 0, 0, 0.5], ["O", "16h", 0, 0.0241, 0.2618]], "relaxed_in": "r²SCAN+U (U = 2.4 eV on Ni)", "starting_structure": "a calculated one from the Open Quantum Materials Database"}, "ground_state": {"method": "r²SCAN+U", "program": "dft", "energy_above_hull_meV_per_atom": 0, "magnetic_order": "ferromagnetic", "kind_of_order_is_decided_in_this_method": false}, "notes_on_the_results": {"notes": ["The anisotropy is not settled, since r²SCAN loses the gap that the crystal has in its ground state; and since the spins' response to spin–orbit coupling could not be solved in second variation. The finest k-mesh has 343 points, with a smearing of 0.1 eV.", "The remaining notes are on the crystal's structure and ground state.", "The magnetic order is undecided, since the lowest states are too close to rank with confidence."]}, "run_times": {"this_calculation": ["r²SCAN single point with force-theorem magnetic anisotropy, stopped by an error (14 atoms, 7×7×7 k-mesh, spin-polarised): 26 s on 16 vCPUs (AMD EPYC).", "r²SCAN single point (14 atoms, 7×7×7 k-mesh, spin-polarised): 51 s on 4 vCPUs (AMD EPYC).", "pymatgen, Ewald sums of magnetic dipoles: 1 s on 4 vCPUs (AMD EPYC).", "Together these used 10 vCPU-minutes."]}}